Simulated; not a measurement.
{"material": "amorphous SiO₂/largely crystalline HfO₂ with an oxide layer of 75% Pa and 25% Eu", "family": "dipole layers between amorphous silica and largely crystalline hafnia", "design": {"dopant": "Pa", "codopant": "Eu", "share": 25}, "added_cations_1e14_per_cm2": {"Eu": 1.81, "Pa": 5.44}, "method": "Learned potentials made this structure. NEP89 quenched the two films, and PET-MAD relaxed them, and then, with every mass set to 25 u, melted the middle of the stack at 5000 K, held it at 3200 K for 4.5 ps, cooled it to 1400 K in 9 ps and then to 100 K, and relaxed it. r²SCAN in VASP at 420 eV (PAW, Γ point, dipole correction) then relaxed it for up to 12 steps, towards 0.12 eV/Å. Atoms tagged 0 stayed where the potentials put them, and those tagged 2 moved as one body. A threshold shift is the vacuum step of a blank, which is the same stack with a layer of HfO₂, less this stack's. The learned potential is poor for open 4f shells, so it melted Y in place of Eu, and only the DFT relaxation tells the two apart. There Eu is trivalent, with its 4f electrons held in the core, so their levels are left out of the gap. Our DFT code has no PAW file of Eu, Gd or Yb with 4f in the core, so VASP calculated these cells. The undoped ones are our DFT code's.", "check_against_measurements": "This method missed its check: for six elements, differences between mean shifts were 0.32 V off, where 0.25 was allowed and predicting no change gives 0.44. That supports a large change's direction, and not its size. The other quantities are unchecked. No measured shift was compared for Eu. No measured shift was compared for Pa.", "limits": "There is no silicon channel, gate metal or fixed charge, and the layer was put at the interface by hand. The potentials have no explicit long-range electrostatics. PET-MAD's energies favour large dipoles more than r²SCAN's do, so it probably exaggerates differences between layers. The slab's free faces can set its gap. The melt's height is fixed by an assumed volume for each oxide, which the added thickness mostly repeats.", "note": "This is one small glass. Its step scatters from glass to glass by 0.6 to 1.2 V, depending on the layer, so only the mean of many is a prediction. A state's shares are of its weight inside VASP's PAW spheres, and another division would give other shares.", "zero_of_the_shifts": "The blank only adds HfO₂ to HfO₂, which should shift nothing, yet its vacuum step lies 0.26 ± 0.05 V from that of the stack with no layer, for an unknown cause. So the zero of these shifts is unsure by about that much, and those from the blank were mostly more negative than the measured ones.", "threshold_shift_of_all_cells_V": {"mean": -0.34, "standard_error": 0.055, "cells": 128, "mean_from_the_stack_with_no_layer": -0.075}, "r2SCAN": {"vacuum_step_hafnia_less_silica_eV": -2.149, "slab_gap_eV": 2.688, "highest_filled_state_shares": {"Si": 0.0, "O": 0.94, "Hf": 0.01, "Pa": 0.03, "Eu": 0.02}, "lowest_empty_state_shares": {"Si": 0.0, "O": 0.02, "Hf": 0.01, "Pa": 0.97, "Eu": 0.0}, "threshold_shift_V": 0.609, "largest_force_left_eV_per_angstrom": 0.234, "dopants": {"Eu": {"effective_coordination_number": 5.15, "oxygen_bond_angstrom": 2.314, "share_of_its_oxygens_on_Si": 0.64, "share_of_its_oxygens_on_Hf": 0.18}, "Pa": {"effective_coordination_number": 5.28, "oxygen_bond_angstrom": 2.182, "share_of_its_oxygens_on_Si": 0.3, "share_of_its_oxygens_on_Hf": 0.67}}, "Si_O_Si_bridges": 41, "oxygens_on_one_Si": 14, "O_O_bonds": 0}, "structure_from_the_learned_potentials": {"cell_angstrom": [10.5, 10.5, 30.0], "elements": "Si O Si O O O O Si Si Si O Si Si O O O O O Si O O O Si Si O O Si O O Si Si O Si O O O O O Si O O Si O O O O O Si Si O O O O Si Si O O O O O O Si Si O O O O Si O Si O O O Hf Hf O Hf Hf O Hf Hf O O O O O O O O O Hf Hf Hf O O O O O O O Hf Hf Hf Hf O O O O Hf O O O Hf O O Hf O O O O O Hf O O O O O Hf O O O O Hf O Hf Hf Hf Hf O O O O O Hf O O Pa Pa Eu O O O O O O Eu O O O O O O Pa Pa O O Pa O O Pa", "tags": "11111001000011011001110101010110000100111000010100101100000111001011101122211121121121111122211112121112121211111212221211212212111211111211122111111111111111111111111111", "positions_angstrom": [[6.364, 7.008, 9.692], [0.464, 5.427, 13.724], [0.796, 3.969, 10.648], [3.366, 1.248, 12.69], [7.237, 0.457, 9.932], [4.228, 0.771, 6.132], [3.615, 0.023, 8.486], [0.043, 6.871, 10.217], [8.544, 1.323, 6.247], [1.654, 8.799, 6.752], [7.317, 7.693, 6.229], [6.32, 3.353, 6.284], [7.988, 6.203, 11.896], [7.198, 3.177, 10.196], [10.498, 6.438, 8.673], [6.625, 6.121, 11.017], [9.086, 6.971, 10.901], [3.289, 8.769, 6.583], [4.272, 9.977, 7.101], [6.75, 8.496, 10.162], [7.99, 8.919, 16.84], [5.553, 7.574, 18.221], [1.027, 1.058, 5.963], [5.805, 3.034, 9.366], [3.034, 5.487, 8.148], [4.732, 2.127, 10.258], [7.544, 6.204, 6.871], [0.815, 8.24, 10.55], [8.376, 9.32, 8.112], [4.654, 1.272, 11.668], [8.42, 3.299, 11.238], [3.107, 3.1, 7.258], [0.102, 6.146, 7.093], [7.594, 2.522, 5.699], [7.888, 10.376, 5.832], [9.799, 3.421, 10.388], [9.104, 5.886, 6.564], [1.35, 9.315, 8.293], [2.643, 0.917, 14.133], [9.765, 10.404, 9.983], [0.796, 5.618, 10.94], [2.081, 4.222, 7.793], [1.308, 1.248, 7.568], [0.946, 4.78, 6.786], [2.177, 1.953, 5.185], [1.457, 3.502, 12.049], [8.712, 1.345, 7.892], [6.617, 9.863, 10.988], [7.343, 9.203, 6.832], [6.665, 4.953, 6.291], [8.624, 2.111, 12.321], [1.139, 9.95, 5.705], [5.065, 10.236, 11.29], [4.023, 5.628, 9.436], [8.544, 0.18, 9.016], [5.803, 9.532, 7.224], [6.145, 2.661, 7.762], [0.892, 7.412, 6.443], [7.179, 6.339, 8.45], [8.361, 4.642, 12.164], [1.534, 3.676, 9.234], [0.541, 9.859, 10.825], [2.012, 0.276, 8.68], [4.918, 3.121, 5.447], [3.431, 5.581, 10.909], [10.025, 1.533, 5.603], [1.719, 0.374, 10.26], [4.558, 6.374, 15.058], [5.125, 4.469, 9.234], [3.613, 2.255, 5.958], [4.814, 7.038, 9.252], [7.47, 9.896, 12.382], [2.161, 9.676, 22.966], [9.167, 8.005, 24.097], [0.428, 5.568, 22.488], [0.463, 6.18, 20.506], [9.185, 2.716, 21.826], [2.144, 2.49, 16.883], [9.176, 4.579, 22.994], [9.208, 7.523, 20.28], [5.84, 7.501, 20.141], [7.418, 6.76, 24.224], [2.315, 6.972, 18.339], [7.541, 1.033, 21.614], [5.665, 1.612, 23.671], [7.613, 8.727, 20.147], [3.679, 9.109, 16.751], [9.338, 6.757, 18.486], [8.144, 4.44, 17.657], [0.051, 2.934, 16.8], [3.908, 0.277, 23.504], [7.409, 0.276, 23.515], [5.664, 8.013, 24.09], [5.88, 1.986, 19.923], [3.902, 3.704, 21.432], [5.855, 3.31, 17.455], [2.19, 1.691, 20.101], [3.92, 9.199, 24.807], [5.293, 9.57, 20.284], [9.168, 1.609, 23.687], [5.903, 8.866, 16.68], [5.331, 1.525, 16.586], [9.386, 7.371, 16.565], [3.928, 5.571, 22.487], [2.543, 9.626, 19.706], [2.167, 1.613, 23.669], [3.743, 1.646, 17.934], [2.156, 7.106, 22.29], [3.761, 5.528, 18.38], [4.04, 1.154, 21.682], [9.117, 3.238, 19.694], [0.111, 5.652, 16.626], [2.191, 2.676, 21.888], [5.678, 4.585, 22.984], [7.517, 6.206, 20.562], [0.407, 0.275, 23.514], [5.658, 7.105, 22.284], [3.917, 6.758, 24.227], [3.483, 1.485, 15.461], [0.413, 9.195, 24.815], [3.818, 6.595, 20.466], [3.994, 0.581, 19.627], [7.407, 9.198, 24.815], [0.178, 9.047, 17.201], [2.177, 4.583, 22.985], [0.418, 6.754, 24.234], [7.336, 3.648, 21.418], [7.433, 5.569, 22.486], [0.466, 3.64, 21.52], [2.314, 4.096, 18.197], [1.035, 0.915, 17.815], [5.666, 9.678, 22.955], [6.92, 3.759, 19.106], [0.254, 8.837, 20.338], [0.738, 0.271, 19.719], [7.098, 0.135, 19.777], [5.6, 2.69, 21.944], [2.164, 8.008, 24.095], [6.052, 0.036, 15.33], [5.855, 0.097, 18.062], [0.2, 1.078, 21.603], [9.17, 7.102, 22.289], [9.161, 9.672, 22.969], [2.01, 7.666, 20.181], [8.536, 3.361, 14.749], [9.096, 0.326, 19.15], [6.92, 4.5, 15.6], [9.387, 0.339, 16.906], [2.469, 5.44, 12.727], [8.008, 7.052, 13.217], [5.479, 7.676, 15.198], [7.881, 6.274, 15.83], [9.018, 0.092, 14.708], [2.396, 9.824, 14.395], [7.812, 1.496, 16.859], [9.275, 8.79, 13.313], [6.005, 2.678, 15.01], [5.292, 5.239, 14.184], [0.264, 9.93, 12.365], [1.161, 1.578, 14.386], [2.104, 3.824, 15.312], [5.882, 1.847, 12.558], [7.377, 1.234, 13.865], [0.254, 3.589, 14.34], [4.402, 5.671, 16.544], [5.509, 5.096, 19.402], [2.044, 8.406, 15.896], [3.065, 6.792, 14.519], [0.122, 7.932, 14.965], [10.24, 4.52, 18.257]]}, "structure_after_r2SCAN": {"cell_angstrom": [10.5, 10.5, 30.0], "elements": "Si O Si O O O O Si Si Si O Si Si O O O O O Si O O O Si Si O O Si O O Si Si O Si O O O O O Si O O Si O O O O O Si Si O O O O Si Si O O O O O O Si Si O O O O Si O Si O O O Hf Hf O Hf Hf O Hf Hf O O O O O O O O O Hf Hf Hf O O O O O O O Hf Hf Hf Hf O O O O Hf O O O Hf O O Hf O O O O O Hf O O O O O Hf O O O O Hf O Hf Hf Hf Hf O O O O O Hf O O Pa Pa Eu O O O O O O Eu O O O O O O Pa Pa O O Pa O O Pa", "tags": "11111001000011011001110101010110000100111000010100101100000111001011101122211121121121111122211112121112121211111212221211212212111211111211122111111111111111111111111111", "positions_angstrom": [[6.36, 6.98, 9.702], [0.544, 5.453, 13.564], [0.788, 3.967, 10.59], [3.288, 1.321, 12.566], [7.206, 0.442, 9.897], [4.228, 0.771, 6.132], [3.615, 0.023, 8.486], [0.073, 6.876, 10.222], [8.544, 1.323, 6.247], [1.654, 8.799, 6.752], [7.317, 7.693, 6.229], [6.32, 3.353, 6.284], [8.041, 6.152, 11.894], [7.176, 3.167, 10.151], [10.498, 6.438, 8.673], [6.689, 6.085, 11.014], [9.142, 7.051, 11.013], [3.289, 8.769, 6.583], [4.272, 9.977, 7.101], [6.745, 8.468, 10.196], [7.969, 9.156, 16.772], [5.52, 7.679, 18.048], [1.027, 1.058, 5.963], [5.783, 3.049, 9.321], [3.034, 5.487, 8.148], [4.67, 2.142, 10.152], [7.544, 6.204, 6.871], [0.818, 8.265, 10.557], [8.376, 9.32, 8.112], [4.58, 1.289, 11.546], [8.464, 3.277, 11.088], [3.107, 3.1, 7.258], [0.102, 6.146, 7.093], [7.594, 2.522, 5.699], [7.888, 10.376, 5.832], [9.804, 3.407, 10.206], [9.104, 5.886, 6.564], [1.35, 9.315, 8.293], [2.624, 0.968, 14.03], [9.747, 10.4, 10.006], [0.775, 5.584, 10.882], [2.081, 4.222, 7.793], [1.308, 1.248, 7.568], [0.946, 4.78, 6.786], [2.177, 1.953, 5.185], [1.316, 3.42, 12.03], [8.712, 1.345, 7.892], [6.546, 9.868, 10.939], [7.343, 9.203, 6.832], [6.665, 4.953, 6.291], [8.655, 2.092, 12.18], [1.139, 9.95, 5.705], [4.99, 10.244, 11.213], [4.005, 5.605, 9.45], [8.544, 0.18, 9.016], [5.803, 9.532, 7.224], [6.145, 2.661, 7.762], [0.892, 7.412, 6.443], [7.179, 6.339, 8.45], [8.478, 4.595, 12.058], [1.585, 3.636, 9.228], [0.557, 9.882, 10.818], [2.012, 0.276, 8.68], [4.918, 3.121, 5.447], [3.406, 5.438, 10.91], [10.025, 1.533, 5.603], [1.718, 0.401, 10.254], [4.578, 6.606, 14.877], [5.155, 4.503, 9.213], [3.613, 2.255, 5.958], [4.794, 7.026, 9.334], [7.358, 9.952, 12.372], [2.247, 9.822, 22.65], [9.253, 8.15, 23.78], [0.514, 5.714, 22.172], [0.558, 6.305, 20.199], [9.275, 2.862, 21.529], [2.185, 2.614, 16.601], [9.263, 4.724, 22.677], [9.287, 7.726, 20.02], [5.968, 7.819, 19.935], [7.504, 6.905, 23.908], [2.407, 7.1, 18.028], [7.651, 1.168, 21.272], [5.751, 1.758, 23.354], [7.742, 8.944, 19.737], [3.695, 9.165, 16.549], [9.38, 6.828, 18.287], [8.235, 4.505, 17.367], [0.106, 3.073, 16.606], [3.994, 0.423, 23.187], [7.495, 0.422, 23.199], [5.751, 8.159, 23.774], [5.929, 2.11, 19.634], [3.978, 3.838, 21.161], [5.899, 3.517, 17.126], [2.285, 1.808, 19.821], [4.006, 9.345, 24.49], [5.464, 9.783, 20.081], [9.254, 1.754, 23.37], [5.863, 8.98, 16.503], [5.337, 1.679, 16.427], [9.259, 7.529, 16.425], [4.014, 5.717, 22.17], [2.689, 9.72, 19.442], [2.253, 1.758, 23.352], [3.763, 1.885, 17.71], [2.242, 7.252, 21.973], [3.936, 5.662, 18.158], [4.125, 1.299, 21.392], [9.203, 3.4, 19.43], [-0.026, 5.779, 16.326], [2.273, 2.813, 21.588], [5.764, 4.731, 22.667], [7.58, 6.443, 20.297], [0.493, 0.42, 23.197], [5.744, 7.251, 21.968], [4.003, 6.903, 23.911], [3.565, 1.592, 15.259], [0.499, 9.34, 24.499], [3.909, 6.689, 20.169], [4.096, 0.711, 19.35], [7.493, 9.343, 24.499], [0.118, 9.148, 17.098], [2.263, 4.728, 22.669], [0.504, 6.9, 23.917], [7.426, 3.791, 21.119], [7.519, 5.715, 22.17], [0.551, 3.778, 21.233], [2.382, 4.294, 17.848], [1.101, 0.986, 17.543], [5.752, 9.823, 22.638], [7.037, 3.765, 18.812], [0.399, 8.938, 20.14], [0.894, 0.351, 19.491], [7.226, 0.382, 19.353], [5.678, 2.843, 21.64], [2.25, 8.154, 23.779], [6.161, 0.203, 15.252], [5.596, 0.141, 17.85], [0.317, 1.218, 21.321], [9.256, 7.247, 21.972], [9.247, 9.818, 22.653], [2.113, 7.771, 19.882], [8.5, 3.413, 14.689], [9.372, 0.388, 18.97], [6.885, 4.668, 15.452], [9.458, 0.542, 16.805], [2.779, 5.181, 12.914], [8.016, 6.869, 13.304], [5.46, 7.939, 14.889], [7.586, 6.533, 15.944], [8.971, 0.259, 14.709], [2.417, 9.885, 14.295], [7.682, 1.532, 17.556], [9.236, 8.785, 13.181], [6.071, 2.789, 14.815], [5.098, 5.416, 13.907], [0.294, 10.019, 12.364], [1.183, 1.639, 14.485], [2.172, 3.922, 14.981], [5.82, 1.883, 12.41], [7.344, 1.348, 13.694], [0.195, 3.652, 14.149], [4.68, 5.82, 16.336], [5.597, 5.046, 19.147], [1.988, 8.49, 15.817], [3.009, 6.926, 14.541], [0.024, 8.064, 14.883], [10.324, 4.714, 18.019]]}, "run_times": ["melt and quench of 2 cells with the learned potential PET-MAD, 64 runs (170 atoms): 2,748 to 5,863 s each on 4 vCPUs (AMD EPYC, Intel Xeon).", "r²SCAN relaxation in VASP, 128 runs (170 atoms): 1,240 to 6,112 s each on 16 vCPUs (AMD EPYC, Intel Xeon).", "HSE06 single point in VASP, 4 runs (170 atoms): 1,778 to 3,280 s each on 16 vCPUs (AMD EPYC)."]}